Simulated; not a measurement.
{"material": "amorphous Sr₀.₈Hf₀.₂O₁.₂ on 4H-SiC", "family": "amorphous insulators on GaN and silicon carbide", "design": {"channel": "4H-SiC", "host": "Sr", "guest": "Hf", "share": 0.2, "nitrogen": 0}, "what": "one cell of amorphous Sr₀.₈Hf₀.₂O₁.₂", "formula": "Hf9Sr36O54", "method": "Quenched from the melt with the learned potential PET-MAD, which also gave the vibrations, and relaxed with its cell in r²SCAN (our DFT code). The gap with vibrations is from one snapshot, so its difference from the gap at rest is noisy. A gap is at Γ. It passes over one filled level for every 20 anions, and up to as many empty ones that are spread over fewer than ten atoms. The optical permittivity is from r²SCAN in VASP.", "check_against_measurements": {"summary": "Barriers for holes were compared with 18 photoemission values from three groups, mostly of simple oxides on GaN. A change of insulator within one group's values was 0.63 eV off, against 1.03 eV for predicting no change, but among the metal oxides alone it was hardly better than predicting no change. Barriers for electrons failed the same check (1.6 eV off, no better than no change), and oxynitrides, the interface's own dipole and the other properties are unchecked.", "properties": {"barrier for holes": {"bar": "missed, with an error in a change of 0.63 eV, where 0.5 was allowed and predicting no change gives 1.03", "least_change_taken_as_resolved": "0.65 eV"}}, "failed": {"barrier for electrons": "an error in a change of 1.63 eV, against a bar of 0.50 and 1.60 for predicting no change"}}, "known_limit": "Against 12 measured cases on GaN and SiC, ten of this method's conduction edges were within about 0.8 eV, as often high as low. MgO's was about 3 eV too low, and that of an oxide of Al and Ti 1.5 eV too high. So a change in the barrier for electrons between insulators was no better than predicting none.", "caveats": ["By our own rule, a cell is partly crystallised if its cations' strongest Bragg peak is over half a perfect crystal's. Glassy ones have 0.15 to 0.4 of it, and some lie between.", "The hybrid's gaps of these glasses can miss those of real films by about 2 eV either way. Silica's is 9.9 eV against a measured 8.9 (Afanas'ev and Stesmans, 2000), and MgO's barriers on GaN are 2.3 eV for holes and 0.1 for electrons, against a measured 1.2 and 2.8 (Supardan and colleagues, 2019)."], "quench_ps": 13.8, "partly_crystallised": false, "gap_ev": {"r2scan": 3.098, "hse06": 4.017, "dielectric_dependent_pbe0": 5.175, "dielectric_dependent_pbe0_with_vibrations": 4.917}, "cations": {"Hf": {"anions_around": 5.333, "median_bond_angstrom": 2.055}, "Sr": {"anions_around": 5.472, "median_bond_angstrom": 2.493}}, "largest_force_left_ev_angstrom": 0.118, "structure_from_learned_potential": {"lattice_angstrom": [[12.212, 0.0, 0.0], [0.0, 12.212, 0.0], [0.0, 0.0, 12.212]], "sites_fractional": [["O", 0.2202, 0.3465, 0.574], ["Sr", 0.0872, 0.7397, 0.5392], ["O", 0.3991, 0.0204, 0.0846], ["O", 0.8306, 0.0606, 0.309], ["Sr", 0.5483, 0.1089, 0.9886], ["Sr", 0.8694, 0.6871, 0.3094], ["O", 0.312, 0.3977, 0.3276], ["Sr", 0.4912, 0.4783, 0.8118], ["O", 0.3808, 0.1291, 0.6192], ["O", 0.6112, 0.3199, 0.7787], ["Sr", 0.3772, 0.2666, 0.478], ["O", 0.7962, 0.5371, 0.444], ["Sr", 0.1841, 0.9927, 0.473], ["O", 0.3644, 0.3098, 0.1034], ["O", 0.3623, 0.5391, 0.9978], ["Hf", 0.3855, 0.0116, 0.2432], ["Sr", 0.866, 0.6498, 0.8195], ["Sr", 0.6916, 0.8924, 0.1992], ["O", 0.4444, 0.7448, 0.7678], ["Sr", 0.2147, 0.9843, 0.0155], ["O", 0.0615, 0.6193, 0.2697], ["O", 0.0681, 0.3738, 0.3445], ["Sr", 0.2279, 0.1804, 0.7225], ["Hf", 0.9813, 0.1698, 0.9309], ["O", 0.6541, 0.5488, 0.9161], ["O", 0.5455, 0.0825, 0.7933], ["Sr", 0.189, 0.6409, 0.888], ["O", 0.2177, 0.5747, 0.4632], ["O", 0.0041, 0.5373, 0.941], ["Sr", 0.2154, 0.2422, 0.2273], ["Sr", 0.5128, 0.2765, 0.2212], ["O", 0.7146, 0.013, 0.0289], ["Hf", 0.2243, 0.5036, 0.6336], ["O", 0.7933, 0.0875, 0.5913], ["O", 0.5926, 0.7455, 0.0971], ["O", 0.5463, 0.0136, 0.2973], ["Sr", 0.0214, 0.7018, 0.074], ["O", 0.1827, 0.4376, 0.1498], ["O", 0.5037, 0.479, 0.2191], ["Sr", 0.7097, 0.988, 0.7386], ["Sr", 0.8598, 0.898, 0.9577], ["Hf", 0.0706, 0.3282, 0.5003], ["Hf", 0.3793, 0.7038, 0.6291], ["O", 0.1998, 0.4681, 0.7893], ["O", 0.9008, 0.2777, 0.0306], ["O", 0.9076, 0.3429, 0.5206], ["Sr", 0.8777, 0.9399, 0.4634], ["O", 0.2156, 0.6705, 0.683], ["Sr", 0.4129, 0.9537, 0.7092], ["Sr", 0.7561, 0.2889, 0.6454], ["O", 0.111, 0.2468, 0.8762], ["O", 0.5984, 0.9247, 0.5905], ["O", 0.3228, 0.8414, 0.5554], ["Sr", 0.2661, 0.352, 0.9349], ["O", 0.0075, 0.7668, 0.8915], ["O", 0.2047, 0.7871, 0.0627], ["O", 0.6423, 0.2638, 0.081], ["Sr", 0.989, 0.4376, 0.1015], ["Hf", 0.3536, 0.4705, 0.1465], ["O", 0.8338, 0.5201, 0.1913], ["O", 0.8907, 0.8259, 0.1487], ["O", 0.3843, 0.2936, 0.7903], ["Hf", 0.5025, 0.2141, 0.7096], ["O", 0.2118, 0.0096, 0.2533], ["O", 0.0956, 0.1711, 0.5225], ["Sr", 0.1956, 0.7879, 0.2689], ["O", 0.0524, 0.4804, 0.596], ["Hf", 0.8912, 0.522, 0.5735], ["Sr", 0.5956, 0.7371, 0.8998], ["O", 0.7324, 0.8133, 0.3957], ["Sr", 0.4272, 0.5495, 0.3998], ["O", 0.3814, 0.8495, 0.2781], ["O", 0.2496, 0.0057, 0.8193], ["Sr", 0.6551, 0.5598, 0.1152], ["Sr", 0.6934, 0.7391, 0.5762], ["O", 0.5052, 0.6839, 0.5222], ["Sr", 0.8429, 0.3927, 0.3329], ["O", 0.9047, 0.6806, 0.602], ["Sr", 0.7907, 0.1525, 0.138], ["O", 0.371, 0.1615, 0.3172], ["O", 0.3034, 0.6063, 0.2434], ["O", 0.8843, 0.2454, 0.8023], ["O", 0.5693, 0.2465, 0.5561], ["O", 0.959, 0.0288, 0.8451], ["Sr", 0.008, 0.4064, 0.7972], ["Sr", 0.7398, 0.3561, 0.9236], ["Sr", 0.3978, 0.7417, 0.1124], ["Sr", 0.9636, 0.1087, 0.6623], ["O", 0.0441, 0.9349, 0.6009], ["Hf", 0.1751, 0.512, 0.3133], ["Sr", 0.9973, 0.9805, 0.2253], ["O", 0.3863, 0.5285, 0.6298], ["O", 0.7464, 0.8055, 0.8049], ["O", 0.0476, 0.8585, 0.3803], ["Sr", 0.5103, 0.8524, 0.4264], ["Sr", 0.6466, 0.0799, 0.4622], ["O", 0.0392, 0.0862, 0.0627], ["Sr", 0.097, 0.8929, 0.7784], ["O", 0.8271, 0.4769, 0.7104]]}, "structure_after_r2scan": {"lattice_angstrom": [[12.16, 0.011, -0.608], [0.011, 12.381, -0.061], [-0.608, -0.061, 11.961]], "sites_fractional": [["O", 0.2096, 0.3514, 0.6058], ["Sr", 0.0383, 0.7412, 0.5719], ["O", 0.4073, 0.0265, 0.0844], ["O", 0.8587, 0.0026, 0.2675], ["Sr", 0.5441, 0.1453, 0.0072], ["Sr", 0.8873, 0.6964, 0.294], ["O", 0.3562, 0.3759, 0.3239], ["Sr", 0.4949, 0.485, 0.841], ["O", 0.3691, 0.1303, 0.6292], ["O", 0.6133, 0.3273, 0.7947], ["Sr", 0.3248, 0.2609, 0.4803], ["O", 0.7106, 0.469, 0.4969], ["Sr", 0.1513, 0.9876, 0.5181], ["O", 0.4011, 0.2952, 0.1112], ["O", 0.4296, 0.5263, 0.0319], ["Hf", 0.3748, 0.999, 0.2401], ["Sr", 0.8659, 0.659, 0.852], ["Sr", 0.6696, 0.9119, 0.1912], ["O", 0.4321, 0.7631, 0.7797], ["Sr", 0.214, 0.9894, 0.9974], ["O", 0.09, 0.5946, 0.2609], ["O", 0.1169, 0.3499, 0.3443], ["Sr", 0.2132, 0.1895, 0.731], ["Hf", 0.9713, 0.1871, 0.9131], ["O", 0.6698, 0.5758, 0.912], ["O", 0.5395, 0.0916, 0.7969], ["Sr", 0.2212, 0.7087, 0.8311], ["O", 0.2564, 0.5346, 0.4607], ["O", 0.972, 0.5254, 0.963], ["Sr", 0.2307, 0.2301, 0.2034], ["Sr", 0.5187, 0.2346, 0.2778], ["O", 0.7014, 0.0216, 0.0261], ["Hf", 0.2366, 0.5128, 0.6313], ["O", 0.7292, 0.1287, 0.5678], ["O", 0.5809, 0.7569, 0.0943], ["O", 0.5419, 0.0062, 0.3125], ["Sr", 0.0777, 0.6739, 0.0719], ["O", 0.2053, 0.4219, 0.1385], ["O", 0.5572, 0.4566, 0.2586], ["Sr", 0.7086, 0.006, 0.7403], ["Sr", 0.8566, 0.9273, 0.9782], ["Hf", 0.0667, 0.3382, 0.496], ["Hf", 0.3996, 0.7091, 0.6259], ["O", 0.2191, 0.512, 0.7992], ["O", 0.9009, 0.279, 0.0229], ["O", 0.9005, 0.3451, 0.4894], ["Sr", 0.8047, 0.9644, 0.447], ["O", 0.23, 0.6813, 0.6256], ["Sr", 0.3911, 0.9601, 0.7262], ["Sr", 0.7138, 0.3152, 0.6259], ["O", 0.1211, 0.2476, 0.8951], ["O", 0.6286, 0.911, 0.5712], ["O", 0.3549, 0.8463, 0.5461], ["Sr", 0.2697, 0.3788, 0.9529], ["O", 0.0288, 0.7311, 0.7749], ["O", 0.2178, 0.793, 0.0104], ["O", 0.6708, 0.2444, 0.1802], ["Sr", 0.9815, 0.4349, 0.1363], ["Hf", 0.409, 0.4494, 0.1766], ["O", 0.8246, 0.521, 0.2107], ["O", 0.9349, 0.7916, 0.1081], ["O", 0.3817, 0.2914, 0.8195], ["Hf", 0.4877, 0.2292, 0.726], ["O", 0.2109, 0.03, 0.1976], ["O", 0.0872, 0.1828, 0.5354], ["Sr", 0.2442, 0.7371, 0.3787], ["O", 0.0474, 0.4891, 0.5834], ["Hf", 0.8686, 0.5038, 0.5545], ["Sr", 0.6052, 0.7652, 0.9015], ["O", 0.7249, 0.8002, 0.3664], ["Sr", 0.5002, 0.4895, 0.4675], ["O", 0.3658, 0.8424, 0.2728], ["O", 0.2062, 0.9921, 0.7736], ["Sr", 0.647, 0.5767, 0.1134], ["Sr", 0.7156, 0.7383, 0.5835], ["O", 0.5253, 0.6747, 0.5358], ["Sr", 0.7455, 0.3883, 0.3119], ["O", 0.8771, 0.6504, 0.5014], ["Sr", 0.821, 0.1446, 0.1416], ["O", 0.3647, 0.1314, 0.3441], ["O", 0.3354, 0.5863, 0.247], ["O", 0.9023, 0.2846, 0.7792], ["O", 0.5155, 0.2862, 0.5649], ["O", 0.8958, 0.0663, 0.8124], ["Sr", 0.0296, 0.4414, 0.7968], ["Sr", 0.7833, 0.4039, 0.8953], ["Sr", 0.3873, 0.7259, 0.1112], ["Sr", 0.9185, 0.1465, 0.6267], ["O", 0.9749, 0.9489, 0.5884], ["Hf", 0.2112, 0.4891, 0.3008], ["Sr", 0.0328, 0.9391, 0.221], ["O", 0.4014, 0.5366, 0.6571], ["O", 0.7642, 0.8248, 0.8117], ["O", 0.0862, 0.8404, 0.3968], ["Sr", 0.5331, 0.8204, 0.4021], ["Sr", 0.5382, 0.0736, 0.5043], ["O", 0.0119, 0.0577, 0.0185], ["Sr", 0.0208, 0.9224, 0.7795], ["O", 0.8432, 0.5103, 0.7122]]}, "run_times": ["r²SCAN and HSE06 on the channel's crystal in our DFT code (8 atoms): 8 s on 16 vCPUs (Intel Xeon).", "melt, quench and vibrations of the glass with PET-MAD, 6 runs (99 atoms): 2,639 to 2,759 s each on 4 vCPUs (AMD EPYC).", "r²SCAN relaxation of the glass in our DFT code, 6 runs (99 atoms): 403 to 711 s each on 16 vCPUs (AMD EPYC).", "levels of the glass in our DFT code, once with HSE06 and twice with dielectric-dependent PBE0, 6 runs (99 atoms): 349 to 619 s each on 16 vCPUs (AMD EPYC).", "melt and quench of the insulator on the channel with PET-MAD, 10 runs (268 atoms): 705 to 1,721 s each on 16 vCPUs (AMD EPYC, Intel Xeon).", "r²SCAN relaxation of the stack in our DFT code, 10 runs (364 atoms): 323 to 505 s each on 16 vCPUs (AMD EPYC, Intel Xeon)."]}